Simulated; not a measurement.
{"formula": "VPtGa", "space_group": "Cmmm", "property": "relaxed structure and formation energy", "method": {"name": "r²SCAN", "program": "our DFT code", "known_error": "On magnetic metals in our tests, it missed measured formation enthalpies by 0.08 eV per atom and volumes by 2% on average. Its competing phases and elements may have used any of our builds. Put on one zero, their energies agreed within 0.13 meV per atom in nine of ten, but about one magnetic run in fifty ended in another state."}, "notes": ["A learned potential took the relaxation's first steps, and DFT finished it. No distortion of lower symmetry was looked for, except any that an order of spins or orbitals brings, so the crystal may be unstable against one.", "The values with spin–orbit coupling rest on a further run, with no atom moved and the spins started along c. All the others leave it out. In our tests on six compounds, our DFT code and VASP differed by 0.01 eV per atom on average in the coupling's effect on the formation energy.", "The hull is built from a list of measured and predicted phases of these elements, in the same method. Most of those were relaxed by a learned potential and then loosely by DFT, which in a few left the potential's cell as it was.", "In our tests the cohesive energies of 22 transition metals missed by 0.4 eV per atom on average, and a compound carries its elements' errors in proportion.", "The states at the Fermi level are averaged over about 0.1 eV.", "A label such as V1 counts that element's sites, in the structure's order.", "The formation energy is relative to bcc V, fcc Pt and α-Ga.", "r²SCAN can give a metal moments that are too large, or that the real one lacks, and can choose the wrong order.", "r²SCAN's large moments on V made several metals' volumes over 5% too large in our tests."], "caution": "Some of these results are doubtful; see the notes after them.", "structure": {"cell": {"a": 3.981, "b": 12.558, "c": 3.471}, "sites": [["V", "2a", 0, 0, 0], ["V", "2c", 0.5, 0, 0.5], ["Pt", "4i", 0, 0.3326, 0], ["Ga", "4j", 0, 0.161, 0.5]], "relaxed_in": "r²SCAN", "before_relaxation": {"source": "a calculated one from the Alexandria database", "space_group": "C2/m", "cell": {"a": 12.919, "b": 3.574, "c": 3.865, "beta": 96}, "sites": [["V", "2a", 0, 0, 0], ["V", "2d", 0, 0.5, 0.5], ["Pt", "4i", 0.1596, 0, 0.5716], ["Ga", "4i", 0.3415, 0, 0.9382]]}}, "values": {"formation_energy_eV_per_atom": -0.57, "energy_above_hull_meV_per_atom": 60, "cohesive_energy_eV_per_atom": 4.97, "band_gap_eV": 0.0, "states_at_fermi_level_per_eV_per_atom": 0.44, "unenhanced_sommerfeld_coefficient_mJ_per_K2_per_mol_of_atoms": 1.04, "density_g_per_cm3": 12.09, "volume_Å3_per_atom": 14.46, "magnetic_order": "ferrimagnetic", "kind_of_order_is_decided_in_this_method": true, "net_moment_μB_per_formula_unit": 0.08, "formation_energy_with_spin_orbit_eV_per_atom": -0.555, "band_gap_with_spin_orbit_eV": 0.0, "states_at_fermi_level_with_spin_orbit_per_eV_per_atom": 0.44, "dimensions_of_bonding": 3, "is_polar": false, "nearest_neighbours_Å": {"Pt–Ga": 2.64, "V–V": 2.64}, "neighbours": {"V1": "4 V at 2.64 Å, 4 Ga at 2.66 Å and 4 Pt at 2.90 Å [cuboctahedron]", "V2": "4 V at 2.64 Å, 4 Pt at 2.73 Å and 4 Ga at 2.84 Å [cuboctahedron]", "Pt": "6 Ga (4 at 2.64 and 2 at 2.77 Å), 4 V (2 at 2.73 and 2 at 2.90 Å) and 2 Pt at 2.87 Å [cuboctahedron]", "Ga": "6 Pt (4 at 2.64 and 2 at 2.77 Å), 4 V (2 at 2.66 and 2 at 2.84 Å) and 2 Ga at 2.99 Å [cuboctahedron]"}, "lowest_mixture_of_other_formulas": [{"formula": "PtGa2", "space_group": "Fm-3m", "share_of_atoms": 0.5, "formation_energy_eV_per_atom": -0.63, "structure_is_from": "the Materials Project"}, {"formula": "V3Pt", "space_group": "Pm-3n", "share_of_atoms": 0.333, "formation_energy_eV_per_atom": -0.492, "structure_is_from": "the Materials Project"}, {"formula": "VPt", "space_group": "Pmma", "share_of_atoms": 0.167, "formation_energy_eV_per_atom": -0.678, "structure_is_from": "the Materials Project"}], "energy_above_that_mixture_meV_per_atom": 22}, "notes_on_the_results": {"notes": ["The crystal's relaxation moved far from the starting structure.", "The crystal's relaxation began in space group C2/m with 6 atoms in the primitive cell, and ended within 0.03 Å of the higher symmetry of space group Cmmm.", "The crystal lies 60 meV per atom above another structure of this formula, one built by analogy with a form of MnPtGa, in space group P6_3/mmc. That structure has a formation energy of −0.630 eV per atom and 14.8 Å³ per atom, and is listed with 6 atoms in its primitive cell. On its own mesh of k-points, that structure's gap is zero in r²SCAN."]}, "run_times": {"relaxation_and_ground_state": ["The learned potential PET-OMat, first guess at the structure, which DFT may not use (6 atoms): 11 s on 4 vCPUs (Intel Xeon).", "Our DFT code, r²SCAN single point, 4 runs (6 atoms, spin-polarised): from 64 s (120 k-points) to 3.5 min (405 k-points, light settings) on 4 vCPUs (Intel Xeon), summing to 9.7 min.", "Our DFT code, r²SCAN single point, 3 runs (spin-polarised): from 25 s (12 atoms, 196 k-points, light settings) to 8.5 min (12 atoms, 528 k-points) on 16 vCPUs, summing to 9.9 min.", "Our DFT code, r²SCAN relaxation, 7 runs (spin-polarised): from 12 s (6 atoms, 450 k-points, 8 steps) to 80 s (6 atoms, 1,080 k-points, 11 steps) on 16 vCPUs, summing to 4.8 min.", "Our DFT code, r²SCAN single point, 8 runs (6 atoms, light settings): from 15 s (384 k-points) to 29 s (480 k-points, spin-polarised) on 4 vCPUs (Intel Xeon), summing to 3.0 min.", "Our DFT code, r²SCAN single point, 13 runs (spin-polarised): from 10 s (12 atoms, 192 k-points, light settings) to 30 s (12 atoms, 200 k-points, light settings) on 16 vCPUs, summing to 4.3 min.", "Our DFT code, r²SCAN relaxation (12 atoms, 528 k-points, spin-polarised, 6 steps): 16 min on 32 vCPUs (Intel Xeon).", "Our DFT code, r²SCAN single point with band energies (6 atoms, 1,080 k-points, bands at 657 k-points, spin-polarised): 16 s on 16 vCPUs (AMD EPYC).", "Our DFT code, r²SCAN single point with density of states (6 atoms, 243 k-points, 1,944-point k-mesh for the density of states, spin-polarised): 15 s on 16 vCPUs (Intel Xeon).", "Our DFT code, r²SCAN+SOC single point with density of states (6 atoms, 243 k-points, 1,944-point k-mesh for the density of states): 58 s on 16 vCPUs (Intel Xeon).", "Together these used 15 vCPU-hours."]}}